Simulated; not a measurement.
{"formula": "Sc4CoNi2Rh", "space_group": "R-3m", "property": "orbital make-up of the electronic states", "method": {"name": "r²SCAN, with Löwdin's projections of the states", "program": "our DFT code", "known_error": "In our tests on 61 crystals, our DFT code and VASP agreed within 0.05 eV on a centre and 1 point on a share nine times in ten, but another choice of orbitals often changes a share by 10 to 60% of itself, and typically moves a centre by 0.1 eV, or by 0.3 for an early metal's d and 0.7 for a metal's p."}, "notes": ["Our DFT code projects the states on free atoms' orbitals, made orthogonal by Löwdin's method, and our own script averages over energy, so counts and shares are approximate.", "A shell's centre is the mean energy of the middle 80% of its filled states, over all its element's atoms, and its marks are the means around their 10% and 90% points. Its count includes its share of the bonds, so a formally empty shell has one too.", "Energies are from the Fermi level, and states are counted down to −12 eV, or −17 for Sc 3d. A shell may have gaps between its marks, so its centre is a mean and needn't be a level. Weight in a distant band can pull a mark far out, and the centre too.", "Densities of states are of both spins, and are converged to about 5%, except beside narrow peaks and in dips. Those at the Fermi level are averaged over about 0.1 eV, so beside a steep edge they take in its tail.", "The rest of the states lies in shells that aren't named, such as most elements' outer s, or in no orbital, as between the atoms. Most metals' empty p shells aren't projected on, so their neighbours' counts and shares take in part of that weight.", "The d shell of Sc is wide enough to take in part of the neighbours' states, so its weight in the filled states and at the Fermi level can be too high.", "The remaining notes are on the crystal's structure and ground state.", "r²SCAN puts the magnetic metals Cr, Fe and Co too low in energy beside many of their compounds, so one that has been made can seem unstable, most of all where that element is among its competing phases.", "r²SCAN can give a metal moments that are too large, or that the real one lacks, and can choose the wrong order."], "caution": "The crystal's structure or ground state is in some doubt; see the notes after the results.", "structure": {"cell": {"a": 4.487, "c": 21.986}, "sites": [["Sc", "6c", 0, 0, 0.1237], ["Sc", "6c", 0, 0, 0.3738], ["Co", "3a", 0, 0, 0], ["Ni", "6c", 0, 0, 0.2498], ["Rh", "3b", 0, 0, 0.5]], "relaxed_in": "r²SCAN", "starting_structure": "a calculated one from the Alexandria database"}, "values": {"filled_shells": {"Sc 3d": {"electrons_per_atom": 1.9, "centre_eV": -2.24, "lower_mark_eV": -3.9, "upper_mark_eV": -0.5}, "Co 3d": {"electrons_per_atom": 7.9, "centre_eV": -2.13, "lower_mark_eV": -3.3, "upper_mark_eV": -1.2}, "Ni 3d": {"electrons_per_atom": 8.8, "centre_eV": -2.35, "lower_mark_eV": -3.3, "upper_mark_eV": -1.6}, "Rh 4d": {"electrons_per_atom": 8.4, "centre_eV": -2.99, "lower_mark_eV": -3.9, "upper_mark_eV": -1.9}}, "states_at_the_fermi_level_per_eV_per_atom": 0.62, "mean_states_per_eV_per_atom_in_ranges_from_the_fermi_level": {"−1.5 to 0 eV": 0.68, "−0.3 to 0 eV": 0.42, "0 to 0.3 eV": 0.68, "0 to 1.5 eV": 0.85}, "shares_at_the_fermi_level_percent": {"Sc 3d": 37, "Ni 3d": 28, "Co 3d": 8, "Rh 4d": 7, "the rest": 21}, "states_at_the_fermi_level_per_eV_per_atom_of_its_element": {"Sc 3d": 0.45, "Co 3d": 0.39, "Ni 3d": 0.69, "Rh 4d": 0.33}}, "ground_state": {"method": "r²SCAN", "program": "our DFT code", "energy_above_hull_meV_per_atom": 19, "magnetic_order": "ferromagnetic", "kind_of_order_is_decided_in_this_method": false}, "notes_on_the_results": {"notes": ["Within 1.5 eV of the Fermi level the density of states, per eV and atom and averaged over about 0.1 eV, is highest (1.71) at −1.40 eV. Within 1.5 eV of the Fermi level it is lowest (0.37) at −0.25 eV.", "The remaining notes are on the crystal's structure and ground state.", "The magnetic order is undecided, since the lowest states are too close to rank with confidence."]}, "run_times": {"this_property": ["Our DFT code, r²SCAN single point with density of states (8 atoms, 9×9×9 k-mesh, 17×17×17 k-mesh for the density of states, spin-polarised): 66 s on 16 vCPUs (AMD EPYC)."]}}